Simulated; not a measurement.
{"formula": "Ba6Ge2NH", "space_group": "P2_1/c", "property": "relaxed structure and formation energy", "method": {"name": "r²SCAN+rVV10", "program": "dft"}, "notes": ["A learned potential took the relaxation's first steps, and DFT finished it. No distortion of lower symmetry was looked for, except any that an order of spins or orbitals brings, so the crystal may be unstable against one.", "The hull is built from a list of measured and predicted phases of these elements, in the same method. Most of those were relaxed by a learned potential and then loosely by DFT, which in a few left the potential's cell as it was.", "A label such as Ba1 counts that element's sites, in the structure's order.", "The formation energy is relative to bcc Ba, diamond Ge, N₂ molecules and H₂ molecules.", "Our list of phases has no other structure of this formula, so none was compared."], "caution": "Some of these results are doubtful; see the notes after them.", "structure": {"cell": {"a": 7.594, "b": 7.769, "c": 13.252, "beta": 124.88}, "sites": [["Ba", "4e", 0.1563, 0.0196, 0.2405], ["Ba", "4e", 0.2394, 0.715, 0.0428], ["Ba", "4e", 0.3291, 0.1982, 0.0456], ["Ge", "4e", 0.2641, 0.0469, 0.7492], ["N", "2a", 0, 0, 0], ["H", "2d", 0.5, 0, 0.5]], "relaxed_in": "r²SCAN+rVV10", "before_relaxation": {"source": "a calculated one from the Alexandria database", "space_group": "P2_1/c", "cell": {"a": 7.68, "b": 7.979, "c": 13.461, "beta": 124.78}, "sites": [["Ba", "4e", 0.15, 0.0243, 0.2401], ["Ba", "4e", 0.2365, 0.7105, 0.0457], ["Ba", "4e", 0.3372, 0.1916, 0.049], ["Ge", "4e", 0.2666, 0.0568, 0.7482], ["N", "2a", 0, 0, 0], ["H", "2d", 0.5, 0, 0.5]]}}, "values": {"formation_energy_eV_per_atom": -0.71, "energy_above_hull_meV_per_atom": 0, "cohesive_energy_eV_per_atom": 3.57, "band_gap_eV": 0.69, "gap_is_direct": false, "least_direct_gap_eV": 0.71, "density_g_per_cm3": 5.1, "volume_Å3_per_atom": 32.07, "magnetic_order": "none", "dimensions_of_bonding": 3, "is_polar": false, "nearest_neighbours_Å": {"Ba–N": 2.69, "Ba–H": 2.88, "Ba–Ge": 3.31}, "neighbours": {"Ba1": "1 N at 2.69 Å, 1 H at 2.90 Å and 2 Ge at 3.31 and 3.45 Å [BaNHGe₂, with angles of 89 to 153°]", "Ba2": "1 N at 2.71 Å, 1 H at 2.88 Å, 3 Ge (1 at 3.33, 1 at 3.65 and 1 at 3.79 Å) and 4 Ba at 3.80 to 3.84 Å", "Ba3": "1 N at 2.69 Å, 1 H at 2.91 Å, 3 Ge (1 at 3.31, 1 at 3.60 and 1 at 3.85 Å) and 4 Ba at 3.77 to 3.85 Å", "Ge": "8 Ba at 3.31 to 3.85 Å [2 more Ba at 4.36 to 4.47 Å]", "N": "6 Ba (4 at 2.69 and 2 at 2.71 Å) [NBa₆ octahedron]", "H": "6 Ba (2 at 2.88, 2 at 2.90 and 2 at 2.91 Å) [HBa₆ octahedron]"}, "lowest_mixture_of_other_formulas": [{"formula": "Ba2Ge", "space_group": "Pnma", "share_of_atoms": 0.6, "formation_energy_eV_per_atom": -0.662, "structure_is_from": "the Materials Project"}, {"formula": "Ba2NH", "space_group": "P-3m1", "share_of_atoms": 0.4, "formation_energy_eV_per_atom": -0.735, "structure_is_from": "OQMD"}], "energy_above_that_mixture_meV_per_atom": -19}, "notes_on_the_results": {"notes": ["With a gap as narrow as this crystal's, r²SCAN+rVV10 can put the wrong valley lowest, as it does in Ge.", "The Ba₂NH in the mixture lies 19 meV per atom below a measured form, which is in space group R-3m (COD 4030485).", "The relaxed crystal is itself among the listed phases, one from Alexandria.", "No moments survive from a start with parallel spins.", "The band gap is indirect, from a point near k = (0.07, 0.13, −0.23) to Γ. At their nearest, the two edges' k-points lie 0.15 Å⁻¹ apart. The least direct gap lies at Γ. Here k is in the reciprocal axes of the conventional cell.", "At its size, the gap in r²SCAN+rVV10 is typically 20 to 40% too narrow, by our tests, and can be under half the real one."], "on_the_method": {"known_error": "On compounds with a large volume per atom in our tests, it missed measured formation enthalpies by 0.06 eV per atom and volumes by 1.7% on average. Its competing phases and elements may have used any of our builds. Put on one zero, their energies agreed within 0.13 meV per atom in nine of ten, but about one magnetic run in fifty ended in another state."}}, "run_times": {"relaxation_and_ground_state": ["The learned potential PET-MAD, first guess at the structure, which DFT may not use (20 atoms): 10 s on 4 vCPUs (AMD EPYC).", "r²SCAN+rVV10 single point, 2 runs (20 atoms): 28 s (18 k-points, spin-polarised) and 34 s (72 k-points) on 4 vCPUs (Intel Xeon).", "r²SCAN+rVV10 relaxation (20 atoms, 36 k-points, 5 steps): 21 s on 16 vCPUs (AMD EPYC).", "r²SCAN+rVV10 single point with band energies (20 atoms, 36 k-points, bands at 97 k-points): 4 s on one H100 GPU.", "r²SCAN+rVV10 single point with band energies (20 atoms, 36 k-points, bands at 20 k-points): 55 s on 4 vCPUs (Intel Xeon Platinum 8488C).", "Together these used 14 vCPU-minutes and 4 s of an H100."]}}